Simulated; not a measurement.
{"formula": "C2H5LiS", "space_group": "P2_1/c", "property": "band gap", "method": {"name": "HSE06, without phonons or spin–orbit coupling, but for the values that name the coupling", "program": "dft"}, "notes": ["Coordinates of k are in the reciprocal axes of the conventional cell."], "values": {"band_gap_eV": 4.48, "gap_type": "indirect", "valence_top_at": "zone-boundary point k = (0.5, 0.5, 0)", "conduction_bottom_at": "zone-boundary point k = (0.5, 0, 0)", "least_direct_gap_eV": 4.65, "least_direct_gap_at": "zone-boundary point k = (0.5, 0, 0)", "band_gap_with_spin_orbit_eV": 4.48}, "structure": {"cell": {"a": 8.008, "b": 5.092, "c": 9.616, "beta": 102.57}, "sites": [["Li", "4e", 0.0062, 0.1473, 0.4034], ["C", "4e", 0.1869, 0.6907, 0.9696], ["C", "4e", 0.3421, 0.0861, 0.8149], ["H", "4e", 0.2579, 0.7295, 0.5715], ["H", "4e", 0.2722, 0.5502, 0.9331], ["H", "4e", 0.3096, 0.2388, 0.7335], ["H", "4e", 0.4181, 0.171, 0.9126], ["H", "4e", 0.4151, 0.5675, 0.276], ["S", "4e", 0.1423, 0.5497, 0.3452]], "relaxed_in": "r²SCAN+rVV10", "starting_structure": "a measured one from the Crystallography Open Database"}, "ground_state": {"method": "r²SCAN+rVV10", "program": "dft", "energy_above_hull_meV_per_atom": 265, "band_gap_eV": 3.58, "magnetic_order": "none"}, "notes_on_the_results": {"notes": ["Spin–orbit coupling doesn't change the gap in r²SCAN on this structure, and so is taken not to change HSE06's.", "The remaining notes are on the crystal's structure and ground state.", "Its volume ends 6% smaller than in the measured structure from which it began. The calculation leaves out thermal and zero-point expansion."], "on_the_method": {"known_error": "In our tests on crystals other than halides to which it gave 4 to 6 eV, HSE06 missed 14 measured band gaps by 0.4 eV on average, nearly always too narrow, and 28 edges of absorption by as much, either way."}}, "run_times": {"this_property": ["HSE06 single point with band energies (36 atoms, 18 k-points, bands at 6 k-points): 18 s on 16 vCPUs (AMD EPYC).", "r²SCAN single point (36 atoms, 24 k-points): 9 s on 4 vCPUs (AMD EPYC).", "r²SCAN single point (36 atoms, 100 k-points): 8 s on 16 vCPUs (AMD EPYC).", "r²SCAN single point with band energies, 3 runs (36 atoms, 24 k-points): from 8 s (bands at 44 k-points) to 12 s (bands at 79 k-points) on 16 vCPUs (AMD EPYC), summing to 28 s.", "r²SCAN+SOC single point with band energies (36 atoms, 24 k-points, with a search for the band edges over many further k-points): 13 s on 16 vCPUs (AMD EPYC).", "Together these used 18 vCPU-minutes.", "Of these, the runs added for a study of the band edges with spin–orbit coupling (methods run: r²SCAN, r²SCAN+SOC) used 14 vCPU-minutes.", "A calculation may also rest on runs that weren't added for it."]}}